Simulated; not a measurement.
{"formula": "Ca2GaSi2", "space_group": "C2/m", "property": "orbital make-up of the electronic states", "method": {"name": "r²SCAN, with Löwdin's projections of the states", "program": "our DFT code", "known_error": "In our tests on 61 crystals, our DFT code and VASP agreed within 0.05 eV on a centre and 1 point on a share nine times in ten, but another choice of orbitals often changes a share by 10 to 60% of itself, and typically moves a centre by 0.1 eV, or by 0.3 for an early metal's d and 0.7 for a metal's p."}, "notes": ["Our DFT code projects the states on free atoms' orbitals, made orthogonal by Löwdin's method, and our own script averages over energy, so counts and shares are approximate.", "A shell's centre is the mean energy of the middle 80% of its filled states, over all its element's atoms, and its marks are the means around their 10% and 90% points. Its count includes its share of the bonds, so a formally empty shell has one too.", "Energies are from the Fermi level, and states are counted down to −17 eV. A shell may have gaps between its marks, so its centre is a mean and needn't be a level. Weight in a distant band can pull a mark far out, and the centre too.", "Densities of states are of both spins, and are converged to about 5%, except beside narrow peaks and in dips. Those at the Fermi level are averaged over about 0.1 eV, so beside a steep edge they take in its tail.", "The rest of the states lies in shells that aren't named, such as most elements' outer s, or in no orbital, as between the atoms. Most metals' empty p shells aren't projected on, so their neighbours' counts and shares take in part of that weight.", "The empty d shell of Ca is projected on for the shares, and not for the counts.", "The d shell of Ca is wide enough to take in part of the neighbours' states, so its weight at the Fermi level can be too high."], "values": {"filled_shells": {"Ga 4s": {"electrons_per_atom": 1.2, "centre_eV": -7.48, "lower_mark_eV": -10.3, "upper_mark_eV": -3.4}, "Ga 4p": {"electrons_per_atom": 2.8, "centre_eV": -3.18, "lower_mark_eV": -8.3, "upper_mark_eV": -0.6}, "Si 3p": {"electrons_per_atom": 3.4, "centre_eV": -2.96, "lower_mark_eV": -6.8, "upper_mark_eV": -1.0}}, "states_at_the_fermi_level_per_eV_per_atom": 0.39, "mean_states_per_eV_per_atom_in_ranges_from_the_fermi_level": {"−1.5 to 0 eV": 0.35, "−0.3 to 0 eV": 0.33, "0 to 0.3 eV": 0.38, "0 to 1.5 eV": 0.41}, "shares_at_the_fermi_level_percent": {"Ca 3d": 41, "Si 3p": 30, "Ga 4p": 14, "Ga 4s": 3, "the rest": 12}, "states_at_the_fermi_level_per_eV_per_atom_of_its_element": {"Ca 3d": 0.39, "Ga 4s": 0.063, "Ga 4p": 0.27, "Si 3p": 0.29}}, "structure": {"cell": {"a": 11.124, "b": 4.263, "c": 10.479, "beta": 115.64}, "sites": [["Ca", "4i", 0.108, 0, 0.409], ["Ca", "4i", 0.2828, 0, 0.8438], ["Ga", "4i", 0.4529, 0, 0.1935], ["Si", "4i", 0.048, 0, 0.9222], ["Si", "4i", 0.3933, 0, 0.3926]], "relaxed_in": "r²SCAN", "starting_structure": "a calculated one from the Alexandria database"}, "ground_state": {"method": "r²SCAN", "program": "our DFT code", "energy_above_hull_meV_per_atom": 56, "magnetic_order": "none"}, "notes_on_the_results": {"notes": ["Within 1.5 eV of the Fermi level the density of states, per eV and atom and averaged over about 0.1 eV, is highest (0.57) at +1.20 eV. Within 1.5 eV of the Fermi level it is lowest (0.24) at −0.95 eV."]}, "run_times": {"this_property": ["Our DFT code, r²SCAN single point with density of states, 2 runs (10 atoms, 9×9×9 k-mesh, 17×17×17 k-mesh for the density of states): 57 s to 2.4 min each on 16 vCPUs.", "Of these, the runs added for the analysis of the shells (methods run: r²SCAN) used 39 vCPU-minutes.", "Of these, the runs added for the analysis of the Fermi level (methods run: r²SCAN) used 15 vCPU-minutes.", "A calculation may also rest on runs that weren't added for it."]}}